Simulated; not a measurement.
{"formula": "Sr2CaS3", "space_group": "P-3m1", "property": "band gap under pressure", "method": {"name": "r²SCAN+rVV10, from cells of slightly less and more volume with the shape and atoms relaxed, at 0 K", "program": "dft", "known_error": "In our tests of r²SCAN on nine mostly stiff crystals without moments, the gap's dE/d ln V was on average 1.0 eV from the measured one and its dE/dP 7 meV per GPa, though a soft crystal's error per GPa can be many times that."}, "notes": ["The remaining notes are on the crystal's structure and ground state.", "The gap in r²SCAN+rVV10 is typically 20 to 30% too narrow, by our tests."], "values": {"gap_slope_with_pressure_meV_per_GPa": -37.8, "gap_slope_with_log_volume_eV": 2.16, "least_direct_gap_slope_with_log_volume_eV": 1.87, "hydrostatic_bulk_modulus_GPa": 57.0}, "structure": {"cell": {"a": 4.173, "c": 10.232}, "sites": [["Sr", "2d", "1/3", "2/3", 0.3278], ["Ca", "1a", 0, 0, 0], ["S", "1b", 0, 0, 0.5], ["S", "2d", "1/3", "2/3", 0.845]], "relaxed_in": "r²SCAN+rVV10", "starting_structure": "a calculated one from the Open Quantum Materials Database"}, "ground_state": {"method": "r²SCAN+rVV10", "program": "dft", "energy_above_hull_meV_per_atom": 12, "band_gap_eV": 2.78, "magnetic_order": "none"}, "notes_on_the_results": {"notes": ["With 2% less and more volume (steps of 0.02 in ln V), and the shape and atoms relaxed, the pressure changes by +1.19 and −1.09 GPa, which is a bulk modulus of 57.0 GPa. Each 1% of volume changes a by 0.34% and c by 0.32%.", "The r²SCAN+rVV10 gap changes by −44 meV when squeezed and by +42 meV when stretched, so dE/d ln V is 2.16 eV and dE/dP is −37.8 meV per GPa.", "The least direct gap changes by −39 meV when squeezed and by +36 meV when stretched, so its dE/d ln V is 1.87 eV and its dE/dP is −32.9 meV per GPa."]}, "run_times": {"this_property": ["r²SCAN+rVV10 relaxation in a fixed cell, 4 runs (6 atoms, 243 k-points): from 5 s to 7 s (both of those: 3 steps) on 16 vCPUs (AMD EPYC), summing to 24 s.", "r²SCAN+rVV10 relaxation in a fixed cell (6 atoms, 243 k-points, 1 step): 10 s on 4 vCPUs (AMD EPYC).", "r²SCAN+rVV10 single point with band energies, 3 runs (6 atoms, 72 k-points, bands at 34 k-points): 7 to 9 s each on 4 vCPUs (AMD EPYC), summing to 23 s.", "Together these used 8.6 vCPU-minutes."]}}